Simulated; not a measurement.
{"formula": "NiSbF", "space_group": "Pmmn", "property": "surface energy and work function", "of": {"face": "(0 1 0)", "termination": "NiSbF, with NiSbF at 2.09 Å beneath it as cut"}, "method": {"name": "r²SCAN on a slab", "program": "dft", "known_error": "In our r²SCAN tests on four faces of Fe and Ni, work functions were 0.25 to 1.0 eV too low, and Fe's mean surface energy matched measurement; other magnets' are untested."}, "notes": ["The slab was started in the crystal's magnetic order, and no other was tried at the face.", "The surface stress is rough: in our test on one face of a metal, it went from 0.8 to 1.9 N/m with the mesh and the thickness.", "The cut breaks 19.0 Ni–Sb (2.62 Å) bonds per nm², for the two new faces together.", "The slab is bare and stoichiometric. A learned potential (PET-OMat) chose its cut and starting positions, from which r²SCAN relaxed it, with its middle held. A reconstruction may have been missed, and no other thickness was tried.", "The values leave out spin–orbit coupling.", "The remaining notes are on the crystal's structure and ground state.", "Without a U, r²SCAN can turn an insulating oxide or halide with moments into a metal."], "caution": "Some of these results are doubtful; see the notes after them.", "structure": {"origin_choice": 2, "cell": {"a": 3.136, "b": 4.179, "c": 6.724}, "sites": [["Ni", "2a", 0.25, 0.25, 0.2108], ["Sb", "2a", 0.25, 0.25, 0.8141], ["F", "2a", 0.25, 0.25, 0.4994]], "relaxed_in": "r²SCAN", "starting_structure": "a calculated one from the Open Quantum Materials Database", "slab": {"atoms": 18, "thickness_A": 12.5, "surface_cell": {"a": 3.14, "b": 6.72, "gamma": 90.0}}}, "values": {"surface_energy_J_per_m2": 0.42, "work_function_eV": 4.96, "tensile_surface_stress_averaged_over_directions_N_per_m": -2.3, "outer_atoms_move_out_from_slab_middle_A": {"Ni": -0.69, "Sb": 0.06, "F": 0.69}}, "ground_state": {"method": "r²SCAN", "program": "dft", "energy_above_hull_meV_per_atom": 410, "magnetic_order": "ferromagnetic", "kind_of_order_is_decided_in_this_method": false}, "notes_on_the_results": {"notes": ["Relaxing forms new Ni–F bonds of 2.10 Å.", "It moves Ni atoms by up to 1.2 Å, so the values are of a face that has rearranged, and may no longer end as it was cut.", "Another cut of this face gives 0.39 J/m².", "The remaining notes are on the crystal's structure and ground state.", "The crystal's relaxation began in space group Pmn2_1 with 6 atoms in the primitive cell, and ended within 0.03 Å of the higher symmetry of space group Pmmn.", "The magnetic order is undecided, since the lowest states are too close to rank with confidence. DFT often gives a metal weak moments that the real one lacks, so this one's may not be real."]}, "run_times": {"this_property": ["The learned potential PET-OMat, first guess at the structure, which DFT may not use (6 atoms): 7 s on 4 vCPUs (Intel Xeon).", "The learned potential PET-OMat, screening and relaxations of candidate slabs, 3 runs (at most 96 atoms): from 97 s (1 face) to 3.0 min (14 faces) on 16 vCPUs, summing to 7.2 min.", "r²SCAN relaxation in a fixed cell, 5 runs (spin-polarised, cell with vacuum): from 64 s (24 atoms, 54 k-points, 6 steps) to 8.1 min (48 atoms, 25 k-points, 10 steps) on 16 vCPUs, summing to 20 min.", "r²SCAN single point, 10 runs (spin-polarised): from 30 s (6 atoms, 2,457 k-points) to 4.5 min (36 atoms, 90 k-points, cell with vacuum) on 16 vCPUs (Intel Xeon), summing to 19 min.", "Together these used 12 vCPU-hours.", "These runs were for 5 cuts of its faces together."]}}